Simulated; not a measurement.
{"formula": "Ag8TiS6", "space_group": "Pna2_1", "property": "Bader charges", "method": {"name": "r²SCAN, with Bader's analysis of the density", "program": "our DFT code", "known_error": "In our tests on over 100 crystals, our DFT code's and VASP's mean charges of an element differed by 0.01 e in the median, and by about 0.3 e at most, in perchlorates, where our DFT code's match a calculation with all the electrons."}, "notes": ["Sites are numbered by element in the order of the structure's list, and are given only where an element's atoms differ by 0.05 e or more.", "A Bader charge is not an oxidation state: in a salt it's usually smaller, and in an alloy it also counts how the atoms share the space.", "Our own script averages the atoms' charges, and gives any maximum of the density on a bond between two like atoms of a non-metal or metalloid to those atoms.", "The remaining notes are on the crystal's structure and ground state.", "r²SCAN puts Cu's and Ag's filled d levels too high, so such a compound's gap is typically 0.6 to 1.1 eV too narrow, and can close."], "caution": "The crystal's structure or ground state is in some doubt; see the notes after the results.", "structure": {"cell": {"a": 15.195, "b": 7.483, "c": 10.641}, "sites": [["Ag", "4a", 0.0153, 0.0061, 0], ["Ag", "4a", 0.0464, 0.2232, 0.2279], ["Ag", "4a", 0.0847, 0.6079, 0.5602], ["Ag", "4a", 0.0895, 0.5673, 0.9076], ["Ag", "4a", 0.1268, 0.2295, 0.7587], ["Ag", "4a", 0.2281, 1.0107, 0.9452], ["Ag", "4a", 0.2282, 0.8816, 0.5591], ["Ag", "4a", 0.2377, 0.5537, 0.7284], ["Ti", "4a", 0.1251, 0.7412, 0.2327], ["S", "4a", 0.0024, 0.7176, 0.1099], ["S", "4a", 0.1272, -0.0155, 0.3631], ["S", "4a", 0.1241, 0.8027, 0.7478], ["S", "4a", 0.1192, 0.2623, -0.0038], ["S", "4a", 0.121, 0.4856, 0.347], ["S", "4a", 0.2448, 0.7399, 0.1023]], "relaxed_in": "r²SCAN", "starting_structure": "a measured one from the Crystallography Open Database"}, "values": {"mean_charges_e": {"Ag": 0.4, "Ti": 1.79, "S": -0.83}, "charges_of_unlike_sites_e": {"Ag1": 0.41, "Ag2": 0.42, "Ag3": 0.39, "Ag4": 0.41, "Ag5": 0.4, "Ag6": 0.4, "Ag7": 0.43, "Ag8": 0.35, "S1": -0.89, "S2": -0.91, "S3": -0.72, "S4": -0.74, "S5": -0.87, "S6": -0.88}, "mean_basin_volumes_Å3": {"Ag": 19.2, "Ti": 10.0, "S": 23.2}}, "ground_state": {"method": "r²SCAN", "program": "our DFT code", "energy_above_hull_meV_per_atom": 4, "magnetic_order": "none"}, "notes_on_the_results": {"notes": ["The remaining notes are on the crystal's structure and ground state.", "The crystal's relaxation moved far from the starting structure."]}, "run_times": {"this_property": ["Our DFT code, r²SCAN single point with Bader charges (60 atoms, 36 k-points): 2.3 min on 16 vCPUs (AMD EPYC)."]}}